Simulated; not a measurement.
{"formula": "C7H6N4Zn", "space_group": "C2/c", "property": "point defect", "of": {"defect": "S on N's site", "site": ["N", "8f", 0.1538, 0.0582, 0.9901]}, "method": {"name": "r²SCAN+rVV10 supercell at one k-point, searched from several starting structures in PBEsol, corrected for its size, and set against HSE06's band edges", "program": "VASP 6.6.1, with our DFT code for the band edges and the permittivity, and pydefect 0.10.1 for the correction"}, "notes": ["Charges from +1 to −1 were calculated, in a supercell of 72 atoms whose images lie 9.5 Å apart. There, at one mean-value k-point, away from Γ, VASP relaxed twelve defect structures with PBEsol, and then, with r²SCAN+rVV10, the best at each charge that the defect held. A relaxation stops, often at its first step in the second functional, once it is predicted to gain under 4 meV more in the first or 8 meV in the second, and that gain is counted. One that runs out of steps may have up to 50 meV left. The size correction (after Kumagai and Oba) uses a static permittivity of 2.8 to 3.2 by axis. Of two sites it is on the one that is lowest at a charge of +1, by 0.02 eV in PBEsol. Its other charges were started only there, and on another site its levels may differ.", "Only the nearest neighbours are listed, so longer bonds may be left out.", "The remaining notes are on the crystal's structure and ground state.", "The gap in r²SCAN+rVV10 is typically 20 to 30% too narrow, by our tests."], "caution": "Some of these results are doubtful; see the notes after them.", "structure": {"cell": {"a": 9.575, "b": 14.187, "c": 7.054, "beta": 118.6}, "sites": [["Zn", "4e", 0, 0.0217, 0.25], ["C", "4e", 0, 0.7179, 0.25], ["C", "8f", 0.1469, 0.3407, 0.8223], ["C", "8f", 0.2166, 0.4009, 0.9999], ["C", "8f", 0.2445, 0.3495, 0.7278], ["N", "8f", 0.1353, 0.0904, 0.1579], ["N", "8f", 0.1538, 0.0582, 0.9901], ["H", "8f", 0.0128, 0.2358, 0.8813], ["H", "8f", 0.1804, 0.4171, 0.12], ["H", "8f", 0.2337, 0.317, 0.5827]], "relaxed_in": "r²SCAN+rVV10", "starting_structure": "a measured one from the Crystallography Open Database"}, "values": {"stable_charges": null, "transition_levels": null, "formation_energy_with_fermi_level_at_valence_band_top_eV": null, "formation_energy_with_fermi_level_in_mid_gap_eV": null}, "ground_state": {"method": "r²SCAN+rVV10", "program": "our DFT code", "energy_above_hull_meV_per_atom": 208, "magnetic_order": "none"}, "notes_on_the_results": {"notes": ["The band edges are HSE06's, by our DFT code, 5.2 eV apart. Aligned by the mean electrostatic potential, HSE06's valence-band top lies 0.42 eV below r²SCAN+rVV10's, and its conduction-band bottom 0.42 eV above r²SCAN+rVV10's, whose gap is 4.35 eV with the supercell's settings. Unless it is said below, a deep level stays put while those edges move, so its depth changes by that edge's shift.", "The defect's levels aren't settled, since at a charge of −1 the whole cell rearranged. Started from the same rearrangement, the perfect supercell gains nothing that matters in PBEsol, so the rearrangement is the defect's own, and reaches too far for this cell.", "The study goes on without counting those runs of the defect, so none of the numbers below is settled. As the Fermi level rises through the gap, the defect's charge goes from +1 to 0, then −1. (+1/0) lies 2.38 eV above the valence-band top and 2.81 eV below the conduction-band bottom. (0/−1) lies 4.57 eV above the valence-band top and 0.62 eV below the conduction-band bottom. A missing state could only deepen the donor level.", "At a charge of +1, it has 1 N at 1.64 Å and 1 C at 1.68 Å, where N had 1 C at 1.34 Å and 1 N at 1.36 Å, and lies 0.7 Å off the site, and one H atom has moved 0.8 Å away from the defect's site. At a charge of 0, with one unpaired electron and 77% of the atoms' spin on two C and one N, it has 1 N at 1.69 Å and 1 C at 1.72 Å, where N had 1 C at 1.34 Å and 1 N at 1.36 Å, and lies 0.9 Å off the site, and 2 H atoms have moved 0.8 to 1.0 Å off their sites. At a charge of −1, it has 1 N at 1.72 Å and 1 C at 1.80 Å, where N had 1 C at 1.34 Å and 1 N at 1.36 Å, and lies 0.9 Å off the site, and 2 H atoms have moved 0.8 to 0.9 Å off their sites.", "Formation energy, not settled: 3.36 eV with the Fermi level in mid-gap (0.98 eV at the valence-band top and 2.74 eV at the conduction-band bottom), with chemical potentials, counted from the elements at 0 K, of −1.30 eV for S and −0.13 eV for N, in equilibrium with elemental C, solid C₃H₆N₆, solid Zn(NH₂)₂ from the Materials Project, solid NH₃ from the Materials Project and solid ZnS from the Materials Project. By these energies the crystal can't form from H₂ and N₂ at 1000 K and 1 bar (−0.71 eV for H and −1.03 eV for N), so, of the growths that its competing phases allow, the one that needs the least of those gases is taken, whether or not it is the best. These energies put the crystal 208 meV per atom above its competing phases of other formulas, so it is taken as level with them, which narrows the chemical potentials' range or fixes them.", "At a charge of +1 the defect can capture an electron from the conduction-band bottom, which frees 2.81 eV. Its luminescence isn't settled, since its levels aren't, so these numbers are only for information. The atoms then move, by 4.8 amu^½ Å in mass-weighted distance, and give 0.51 eV to phonons, so the emission peaks at 2.30 eV. Of that relaxation, 0.12 eV is the correction for the cell's size, mostly for the ions' polarisation beyond it. The motion and its forces are only those within the cell. By the forces that set off that motion, the phonons' mean energy is 96 meV, and so the Huang–Rhys factor is 5.3. That makes the band 0.52 eV wide at half its height in the cold, and 0.53 eV at 300 K. The two states' parabolas cross 2.6 eV up, which is the classical barrier to capture without light. Any error in HSE06's gap passes into these energies.", "At a charge of −1 at least one starting structure didn't settle, or rearranged the whole cell, and is left out.", "These further numbers aren't settled. Another state at a charge of −1 isn't counted, since the whole cell rearranged. If it is counted, then by r²SCAN+rVV10's own states, at +1, 0 and −1, (0/−1) lies 2.48 eV above the valence-band top. The formation energy in mid-gap is then 3.24 eV, under the conditions of growth that favour the defect most."], "on_the_method": {"known_error": "Twenty donors' levels were 0.15 eV from measured ones on average, but the seven deeper than 0.1 eV were 0.4 off and the worst 1.4; formation energies were 0.5 eV off for Schottky and Frenkel pairs, nearly all in halides, and a like calculation of neutral oxygen vacancies was 0.8 eV off."}}, "run_times": {"this_property": ["Our DFT code, r²SCAN single point (36 atoms, 24 k-points): 14 s on 4 vCPUs (AMD EPYC).", "Our DFT code, r²SCAN single point (36 atoms, 96 k-points): 9 s on 16 vCPUs (AMD EPYC).", "Our DFT code, r²SCAN single point with band energies, 2 runs (36 atoms, 24 k-points): 8 s (bands at 28 k-points) and 24 s (bands at 66 k-points) on 16 vCPUs.", "Our DFT code, HSE06 single point with band energies (36 atoms, 16 k-points, bands at 1 k-point): 1.8 min on 16 vCPUs (Intel Xeon).", "Our DFT code, r²SCAN single point with band energies (36 atoms, 54 k-points, bands at 4 k-points): 10 s on 16 vCPUs (Intel Xeon).", "Our DFT code, r²SCAN DFPT Γ-point phonons, permittivity and Born charges with their ground state (36 atoms, 24 k-points, further k-points of its own for the field's response): 1.8 min on 16 vCPUs (Intel Xeon).", "pydefect, finite-size charge corrections, 15 runs: 2 to 3 s each on 4 vCPUs (AMD EPYC), summing to 36 s.", "Its runs, timed or not, include those on the perfect crystal, and any on an element, but not those behind its hull of competing phases."]}}